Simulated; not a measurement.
{"formula": "TaMn2", "space_group": "Fd-3m", "property": "magnetic ground state among collinear orders", "method": {"name": "r²SCAN", "program": "dft", "known_error": "On metals of V to Ni other than oxides and halides in our tests, it told rightly whether a magnet has a net moment or is an antiferromagnet in 82 of 96, made strong magnets' net moments 14% too large on average, and gave moments to 13 of 22 that have no magnetic order. Its competing phases and elements may have used any of our builds. Put on one zero, their energies agreed within 0.13 meV per atom in nine of ten, but about one magnetic run in fifty ended in another state."}, "notes": ["The moments are spins alone, and a site's is that within a sphere whose radius is about 0.4 of its atom's shortest bond.", "The values with spin–orbit coupling rest on a further run, with no atom moved and the spins started along c. All the others leave it out.", "Plain r²SCAN's moments in the antiferromagnetic metals that we tested were about right where the measured ones are large, but 1 to 2 μB too high where those are about 2 μB or less. Plain r²SCAN also gives moments, small or large, to many metals that have no magnetic order."], "caution": "Some of these results are doubtful; see the notes after them.", "structure": {"origin_choice": 2, "cell": {"a": 6.915}, "sites": [["Ta", "8a", 0.125, 0.125, 0.125], ["Mn", "16d", 0.5, 0.5, 0.5]], "relaxed_in": "r²SCAN", "starting_structure": "a calculated one from the Open Quantum Materials Database"}, "values": {"magnetic_order": "antiferromagnetic", "kind_of_order_is_decided_in_this_method": true, "net_moment_μB_per_formula_unit": 0.0, "site_moments_μB": {"Ta": [0.17, -0.17, 0.0], "Mn": [2.27, -2.27]}, "with_spin_orbit": {"sizes_of_spin_moments_μB": {"Ta": {"from": 0.0, "to": 0.16}, "Mn": 2.26}}, "without_it_on_the_same_k_points": {"sizes_of_spin_moments_μB": {"Ta": {"from": 0.0, "to": 0.17}, "Mn": 2.26}}, "list_of_orders": [{"order": "the ground state's order (spins opposed in 1/3 of the Mn–Mn pairs at 2.43 Å and 2/3 at 4.20 Å)", "energy_meV_per_magnetic_atom": -12.5}, {"order": "spins opposed in 1/4 of the Mn–Mn pairs at 2.43 Å and half at 4.20 Å", "energy_meV_per_magnetic_atom": -11.0}, {"order": "parallel spins", "energy_meV_per_magnetic_atom": 0}, {"order": "spins opposed in 2/3 of the Mn–Mn pairs at 2.43 Å and 2/3 at 4.20 Å", "energy_meV_per_magnetic_atom": 2.5}]}, "ground_state": {"method": "r²SCAN", "program": "dft", "energy_above_hull_meV_per_atom": 42}, "notes_on_the_results": {"notes": ["By their coarse meshes of k-points, the list's energies can be several meV off.", "The crystal lies 42 meV per atom above another structure of this formula, one from the Materials Project in space group P6_3/mmc.", "Spins are opposed in 1/3 of the Mn–Mn pairs at 2.44 Å. The spins form (100) layers 1.7 Å apart, two up and two down.", "This is the lowest state found from 13 collinear starts. The list's distances and energies, per Mn, are from rougher runs with fewer k-points, on the structure relaxed from parallel spins. With the two compared states relaxed and with the full k-points, this state lies 27 meV per Mn below parallel spins. The list leaves out further states, from +10.5 up.", "In its magnetic order, a distortion strains the crystal by up to 1.2% and shifts atoms by up to 0.04 Å, which is averaged out in the structure that is given."]}}